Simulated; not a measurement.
{"reaction": "ScCl3 + NH3 → ScCl2(NH2) + HCl", "what": "Exchange of Cl in scandium trichloride with NH3, in the gas", "ligands": {"NH2": "amido"}, "about": "Each species is calculated as one uncharged molecule in vacuum, in its lowest form found, whatever its form in a real solid, liquid or vapour. Molecules are chosen to fill series, and some have never been made.", "series": ["Exchange of Cl in MCl3 with NH3, in the gas", "Exchange of X in ScX3 with NH3, in the gas"], "method": {"program": "Our DFT code, in Gaussian basis sets, with all electrons and scalar relativity (X2C).", "structures": "Shapes, conformers and spins were searched with the learned potential OrbMol-v2. The lowest few of each spin were then relaxed in PBE0-D3(BJ), which also gave the harmonic vibrations. That used x2c-TZVPPall on C and H, and the energies' basis on other atoms.", "energies": "Single points on those structures, each with a search for lower electronic states, in x2c-TZVPPall (quadruple zeta from K on) with added diffuse functions, and with no counterpoise correction. Open shells are unrestricted, and so is a singlet where that lowers it. Each species has the spin that is lowest in ωB97M-V, which is the main method. ωB97M(2) is a double hybrid.", "CCSD(T)": "On restricted Hartree–Fock orbitals, in x2c-TZVPPall, plus MP2's change on going to x2c-QZVPPall with added diffuse functions. Hf to Hg instead have cc-pwCVTZ-PP and cc-pwCVQZ-PP, with core potentials. The valence is correlated, with any shells just under it, and the rest is frozen. It isn't extrapolated to a complete basis.", "ωB97M-V in PySCF": "A repeat in a second code, PySCF, on the same structures, in def2-TZVPPD, which has core potentials beyond Kr and otherwise no relativity.", "thermal_terms": "An ideal gas at 1 bar, of rigid rotors with PBE0-D3(BJ)'s unscaled harmonic vibrations. The entropy of modes under about 100 cm⁻¹ is damped by Grimme's formula. Only one conformer counts, so entropies and free energies of floppy molecules are rough. All the methods share these terms, and the spin–orbit shift.", "charges_and_bond_orders": "Intrinsic charges and spin populations come from our DFT code's own form of intrinsic atomic orbitals, and bond orders are Wiberg–Mayer indices in similar orbitals.", "spin_orbit_coupling": "Only degenerate radicals' first-order lowering is counted, from their PBE0 orbitals, or for a free atom from our DFT code's built-in PBE atom."}, "check_against_measurements": "This reaction counts as unchecked, as the check had too few cases like it. On 30 measured exchange enthalpies (nearly all the mean, per ligand, of replacing all of a centre's halides, methyls or hydrides with HF or water), ωB97M-V is off by a mean of 5 kJ/mol (11%), and passes the marks that were set beforehand.", "check_of_the_search": "Of 139 random reactions that were searched again, with 2.5 times the effort and other random starts, 0 of 263 species and 2 of 32 saddles came out over 4 kJ/mol lower. The largest fall in a barrier was 41 kJ/mol (13%). The reaction enthalpies moved by a mean of 0.1 kJ/mol (0.04%). That leaves out 1 whose repeat hadn't ended.", "products_less_reactants": {"enthalpy_at_298_K_kJ_per_mol": {"ωB97M-V": 87.8, "PBE0-D3(BJ)": 91.1, "r²SCAN-D4": 92.3, "ωB97M(2)": 89.6, "CCSD(T)": 87.0, "ωB97M-V in PySCF": 86.1}, "agreement": "The 6 values agree on its sign. They span 6 kJ/mol, or 7% of ωB97M-V's.", "its_parts_kJ_per_mol": {"ωB97M-V electronic energy": 98.7, "spin–orbit shift": 0.0, "PBE0-D3(BJ) zero-point energy": -11.3, "heating to 298 K": 0.4}, "PBE0-D3(BJ)_entropy_at_298_K_J_per_mol_K": 6, "ωB97M-V_Gibbs_energy_at_1_bar_kJ_per_mol": {"298 K": 86, "500 K": 84, "700 K": 81}, "D3(BJ)_dispersion's_part_of_PBE0's_value_kJ_per_mol": 0.1}, "barrier": {"path": "One step, in the reactant's spin, in which one molecule of the co-reactant binds to the centre, and passes a hydrogen to the leaving ligand's donor atom. No other mechanism was searched, and one may be faster. Any complex of the two reactants isn't calculated here. Where a Lewis acid meets a base such as NH3 or H2O, the barrier from their complex can be higher by 100 kJ/mol or more.", "no_result": "In 48 tries the learned potential OrbMol-v2 found no saddle point that joins these reactants and products. That doesn't show that there is none."}, "species": [{"species": "ScCl3", "name": "scandium trichloride", "formula": "Cl3Sc", "spin": "singlet", "starts_relaxed": {"by the learned potential": 16, "by DFT, until clearly higher": 3}, "in_PBE0-D3(BJ)": {"bonds_to_the_centre": [{"ligand": "Cl", "count": 3, "distances_Å": {"Sc–Cl": 2.269}, "bond_order": 0.94, "relaxed_force_constant_N_per_m": 221, "ligand's_intrinsic_charge_e": -0.44}], "angles_degrees": {"Cl–Sc–Cl": [120]}, "centre's_charge_e": {"intrinsic": 1.32, "Bader": 2.01}, "dipole_moment_D": 0.01, "highest_filled_level_eV": -9.26, "orbital_gap_eV": 6.06, "zero_point_energy_kJ_per_mol": 9.4, "entropy_at_298_K_J_per_mol_K": 330, "strongest_harmonic_infrared_bands_[cm⁻¹,km/mol]": [[481, 384]], "atoms_Å": "Sc 0.000 0.000 0.000; Cl -1.474 -0.930 -1.454; Cl -0.661 0.530 2.105; Cl 2.135 0.407 -0.653"}}, {"species": "NH3", "name": "ammonia", "formula": "H3N", "smiles": "N", "spin": "singlet"}, {"species": "ScCl2(NH2)", "name": "amidodichloroscandium", "formula": "H2Cl2NSc", "spin": "singlet", "starts_relaxed": {"by the learned potential": 24, "by DFT, until clearly higher": 3}, "in_PBE0-D3(BJ)": {"bonds_to_the_centre": [{"ligand": "Cl", "count": 2, "distances_Å": {"Sc–Cl": 2.3}, "bond_order": 0.86, "relaxed_force_constant_N_per_m": 200, "ligand's_intrinsic_charge_e": -0.49}, {"ligand": "NH2", "count": 1, "distances_Å": {"Sc–N": 1.941}, "bond_order": 1.1, "relaxed_force_constant_N_per_m": 314, "ligand's_intrinsic_charge_e": -0.36}], "angles_degrees": {"Cl–Sc–Cl": [127], "Cl–Sc–N": [116, 117]}, "centre's_charge_e": {"intrinsic": 1.35, "Bader": 2.01}, "dipole_moment_D": 2.72, "highest_filled_level_eV": -8.08, "orbital_gap_eV": 5.68, "zero_point_energy_kJ_per_mol": 70.8, "entropy_at_298_K_J_per_mol_K": 342, "strongest_harmonic_infrared_bands_[cm⁻¹,km/mol]": [[505, 204], [535, 175], [686, 172], [1531, 53], [3547, 47]], "atoms_Å": "Sc 0.000 0.000 0.000; Cl 0.390 -2.169 -0.658; Cl 1.399 1.805 -0.272; N -1.696 0.342 0.880; H -2.016 1.238 1.226; H -2.414 -0.344 1.074"}}, {"species": "HCl", "name": "hydrogen chloride", "formula": "HCl", "smiles": "Cl", "spin": "singlet"}], "run_times": ["search over shapes, conformers and spins, with the learned potential OrbMol-v2, 4 runs (2 to 6 atoms): 9 to 27 s each on 4 vCPUs (AMD EPYC).", "PBE0-D3(BJ) relaxations and vibrations, in our DFT code, 4 runs (2 to 6 atoms): 4 to 262 s each on 4 vCPUs (AMD EPYC).", "single points in four functionals, with PBE0's charges and bond orders, in our DFT code, 4 runs (2 to 6 atoms): 8 to 75 s each on 4 vCPUs (AMD EPYC).", "CCSD(T) in a triple-zeta basis, and MP2 in a quadruple-zeta one, in our DFT code, 2 runs (4 to 6 atoms): 23 to 34 s each on 8 vCPUs (AMD EPYC).", "CCSD(T) in a triple-zeta basis, and MP2 in a quadruple-zeta one, in our DFT code, 2 runs (2 to 4 atoms): 3 s each on 4 vCPUs (AMD EPYC).", "search for the saddle point, with the learned potential OrbMol-v2 (8 atoms): 188 s on 4 vCPUs (AMD EPYC)."]}